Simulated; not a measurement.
{"formula": "MgCdS2", "space_group": "P3m1", "property": "refractive index and optical absorption", "method": {"name": "r²SCAN by independent particles, moved to HSE06's gap, without excitons, local fields, phonons or spin–orbit coupling", "program": "dft", "known_error": "In our tests on 54 crystals with direct gaps over 1.2 eV, it missed the refractive index measured below the gap by 3% on average, while Abbe numbers were about a quarter too high, and absorption near the edge was often only half the measured."}, "notes": ["The onsets share the error of HSE06's gap. In our tests on 150 semiconductors to which it gave 1 to 4 eV, HSE06 missed the measured gap by 0.3 eV on average, and was up to about 1 eV too narrow in ionic ones.", "The remaining notes are on the crystal's structure and ground state.", "The gap in r²SCAN is typically 20 to 30% too narrow, by our tests."], "caution": "The crystal's structure or ground state is in some doubt; see the notes after the results.", "values": {"refractive_index_at_long_wavelengths": 2.3, "electronic_permittivity": 5.3, "refractive_index_at_589_nm": 2.43, "refractive_index_at_589_nm_by_polarisation": {"across c": 2.38, "along c": 2.53}, "birefringence_at_long_wavelengths": 0.127, "birefringence_at_589_nm": 0.154, "abbe_number": null, "onset_of_direct_absorption_at_1_per_μm_eV": 2.75, "onset_above_band_gap_eV": 0.05, "onset_of_direct_absorption_at_10_per_μm_eV": 3.98, "direct_absorption_at_589_nm_per_μm": 0, "efficiency_of_an_ideal_solar_cell_0.5_μm_thick_by_direct_absorption_percent": 7.8}, "structure": {"cell": {"a": 3.899, "c": 6.571}, "sites": [["Mg", "1a", 0, 0, 0], ["Cd", "1b", "1/3", "2/3", 0.4708], ["S", "1b", "1/3", "2/3", 0.8431], ["S", "1c", "2/3", "1/3", 0.2771]], "relaxed_in": "r²SCAN", "starting_structure": "a calculated one from the Alexandria database"}, "ground_state": {"method": "r²SCAN", "program": "dft", "energy_above_hull_meV_per_atom": 86, "magnetic_order": "none"}, "notes_on_the_results": {"notes": ["Every transition is moved up by 0.45 eV, which makes the least direct gap 2.70 eV, as in HSE06. That is also its band gap.", "The transition across r²SCAN's least direct gap, at Γ, is allowed: its Kane energy 2|p|²/m is 5.14 eV, as a mean over polarisations (7.7 across c and 0.00 along c). That is summed over the 2 transitions within about 0.03 eV of the lowest. Another strong transition lies only 0.13 eV higher, and isn't counted.", "Some polarisation reaches 1 per μm at 2.72 eV, and at 2.83 eV all of them do, a spread of 0.11 eV. By axis, it is first reached at 2.72 eV across c and 2.83 eV along c.", "Up to 10 eV, the mean ε₂, smoothed by 0.1 eV, has peaks of 7.2 at 5.2 eV, 7.2 at 6.6 eV, 7.8 at 7.2 eV and 9.7 at 8.2 eV.", "The mean index rises by 0.1263 from 656 to 486 nm, for an Abbe number of 11.3, which doesn't count, since the crystal absorbs at or near those wavelengths.", "Sunlight (AM1.5G) offers 4.0 mA/cm² above the band gap of 2.70 eV, of which a film 500 nm thick on a mirror, with no reflection at its front, absorbs 3.5. With only the radiative loss of a perfect absorber with that gap, a film's efficiency would be 7.8%.", "The remaining notes are on the crystal's structure and ground state.", "Another structure of this formula, one built by analogy in space group P-4m2, lies 68 meV per atom below the crystal."]}, "run_times": {"this_property": ["HSE06 single point (4 atoms, 144 k-points): 7 s on 16 vCPUs (AMD EPYC).", "r²SCAN single point with independent-particle optics (4 atoms, 240 k-points, 39 bands, k·p interpolation between the k-points): 15 s on 4 vCPUs (AMD EPYC).", "r²SCAN single point with independent-particle optics (4 atoms, 240 k-points, 1 k-point for the optics, 8 empty bands): 6 s on 4 vCPUs (AMD EPYC).", "Together these used 3.3 vCPU-minutes."]}}